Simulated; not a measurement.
{"formula": "TiFe", "space_group": "Pm-3m", "property": "the elastic constants, and the bulk, shear and Young's moduli, in a hybrid", "method": {"name": "small strains in a hybrid, starting from the crystal as relaxed in HSEsol", "program": "dft", "run_in": "HSEsol", "in_general": "The crystal is strained slightly along each independent direction, in the hybrid that relaxed it and its own magnetic order. Each cell's atoms are relaxed on a coarse k-mesh, and r²SCAN's change of stress on a fine one corrects for that, except in a magnetic or correlated insulator, or where a strain nearly closes r²SCAN's gap. The moduli are Hill's means at 0 K. The DFT code relaxes the crystal and each strained cell's atoms, and gives the stresses. Our own scripts combine them and fit the constants."}, "caution": "Some of these results are doubtful; see the notes after them.", "structure": {"cell": {"a": 3.029}, "sites": [["Ti", "1a", 0, 0, 0], ["Fe", "1b", 0.5, 0.5, 0.5]], "relaxed_in": "HSEsol", "starting_structure": "a measured one from the Crystallography Open Database"}, "values": {"bulk_modulus_in_GPa": null, "shear_modulus_in_GPa": null, "Young's_modulus_in_GPa": null}, "notes_on_the_results": {"notes": ["There are no reliable elastic constants in HSEsol. A strained cell lies 3.5 meV per atom lower than it would if its stress were linear in the strain, so the stresses give no reliable elastic constants. That can happen where a strain lets an open shell's orbitals or spins settle into another state, or where the crystal is near an instability.", "A linear fit to the stresses all the same gives, in GPa, C₁₁ = 171, C₁₂ = 85.6, C₄₄ = −39.7 (atoms relaxed under strains of about 2%). By those the crystal would be mechanically unstable. These numbers may be far off, and don't count as results."]}, "run_times": {"this_calculation": ["r²SCAN relaxation in a fixed cell for the elastic constants, 3 runs (2 atoms, 27×27×27 k-mesh, spin-polarised, 1 step): 11 to 75 s each on 16 vCPUs, summing to 2.1 min.", "HSEsol relaxation in a fixed cell for the elastic constants, 3 runs (2 atoms, 1,458 k-points, spin-polarised, 1 step): 39 s to 2.7 min each on 16 vCPUs (AMD EPYC), summing to 6.1 min.", "r²SCAN single point for the elastic constants, 6 runs (2 atoms, spin-polarised): from 6 s (1,458 k-points) to 31 s (27×27×27 k-mesh) on 4 vCPUs (Intel Xeon), summing to 1.9 min.", "r²SCAN single point for the elastic constants, 2 runs (2 atoms, 27×27×27 k-mesh, spin-polarised): 23 to 25 s each on 16 vCPUs (AMD EPYC).", "HSEsol single point for the elastic constants, 2 runs (2 atoms, 2,000 k-points, spin-polarised): 2.8 to 5.1 min each on 16 vCPUs (AMD EPYC).", "Together these used 4.6 vCPU-hours."]}}